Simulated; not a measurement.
{"formula": "Ca2Ir2Al", "space_group": "Immm", "property": "orbital make-up of the electronic states", "method": {"name": "r²SCAN, with Löwdin's projections of the states", "program": "our DFT code", "known_error": "In our tests on 61 crystals, our DFT code and VASP agreed within 0.05 eV on a centre and 1 point on a share nine times in ten, but another choice of orbitals often changes a share by 10 to 60% of itself, and typically moves a centre by 0.1 eV, or by 0.3 for an early metal's d and 0.7 for a metal's p."}, "notes": ["Our DFT code projects the states on free atoms' orbitals, made orthogonal by Löwdin's method, and our own script averages over energy, so counts and shares are approximate.", "A shell's centre is the mean energy of the middle 80% of its filled states, over all its element's atoms, and its marks are the means around their 10% and 90% points. Its count includes its share of the bonds, so a formally empty shell has one too.", "Energies are from the Fermi level, and states are counted down to −12 eV, or −17 for Al 3p. A shell may have gaps between its marks, so its centre is a mean and needn't be a level. Weight in a distant band can pull a mark far out, and the centre too.", "Densities of states are of both spins, and are converged to about 5%, except beside narrow peaks and in dips. Those at the Fermi level are averaged over about 0.1 eV, so beside a steep edge they take in its tail.", "The rest of the states lies in shells that aren't named, such as most elements' outer s, or in no orbital, as between the atoms. Most metals' empty p shells aren't projected on, so their neighbours' counts and shares take in part of that weight.", "The empty d shell of Ca is projected on for the shares, and not for the counts.", "The d shell of Ca is wide enough to take in part of the neighbours' states, so its weight at the Fermi level can be too high.", "These states are calculated without spin–orbit coupling, which would split Ir 5d."], "values": {"filled_shells": {"Ir 5d": {"electrons_per_atom": 8.5, "centre_eV": -2.36, "lower_mark_eV": -3.8, "upper_mark_eV": -1.0}, "Al 3p": {"electrons_per_atom": 2.3, "centre_eV": -3.11, "lower_mark_eV": -5.1, "upper_mark_eV": -1.0}}, "states_at_the_fermi_level_per_eV_per_atom": 0.33, "mean_states_per_eV_per_atom_in_ranges_from_the_fermi_level": {"−1.5 to 0 eV": 0.59, "−0.3 to 0 eV": 0.49, "0 to 0.3 eV": 0.37, "0 to 1.5 eV": 0.47}, "shares_at_the_fermi_level_percent": {"Ir 5d": 44, "Ca 3d": 18, "Al 3p": 14, "the rest": 24}, "states_at_the_fermi_level_per_eV_per_atom_of_its_element": {"Ca 3d": 0.15, "Ir 5d": 0.36, "Al 3p": 0.24}}, "structure": {"cell": {"a": 3.966, "b": 5.694, "c": 9.042}, "sites": [["Ca", "4i", 0, 0, 0.2961], ["Ir", "4g", 0, 0.2717, 0], ["Al", "2b", 0, 0.5, 0.5]], "relaxed_in": "r²SCAN", "starting_structure": "a calculated one from the Open Quantum Materials Database"}, "ground_state": {"method": "r²SCAN", "program": "our DFT code", "energy_above_hull_meV_per_atom": 0, "magnetic_order": "none"}, "notes_on_the_results": {"notes": ["Within 1.5 eV of the Fermi level the density of states, per eV and atom and averaged over about 0.1 eV, is highest (1.03) at the lower end of that range. Within 1.5 eV of the Fermi level it is lowest (0.33) at the Fermi level.", "The remaining notes are on the crystal's structure and ground state.", "Spin–orbit coupling takes the ground state's density of states at the Fermi level from 0.33 to 0.42 per eV per atom."]}, "run_times": {"this_property": ["Our DFT code, r²SCAN single point with density of states, 2 runs (5 atoms, 10×10×10 k-mesh, 18×18×18 k-mesh for the density of states): 19 to 21 s each on 16 vCPUs (AMD EPYC).", "Of these, the runs added for the analysis of the shells (methods run: r²SCAN) used 5.6 vCPU-minutes.", "Of these, the runs added for the analysis of the Fermi level (methods run: r²SCAN) used 5.1 vCPU-minutes.", "A calculation may also rest on runs that weren't added for it."]}}